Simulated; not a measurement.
{"formula": "Y6Al3S14", "space_group": "P3", "property": "relaxed structure and formation energy", "method": {"name": "r²SCAN", "program": "dft", "known_error": "On compounds other than oxides and halides in our tests, it missed measured formation enthalpies by 0.06 eV per atom and volumes by 1.6% on average. Its competing phases and elements may have used any of our builds. Put on one zero, their energies agreed within 0.13 meV per atom in nine of ten, but about one magnetic run in fifty ended in another state."}, "notes": ["A learned potential took the relaxation's first steps, and DFT finished it. No distortion of lower symmetry was looked for, except any that an order of spins or orbitals brings, so the crystal may be unstable against one.", "The hull is built from a list of measured and predicted phases of these elements, in the same method. Most of those were relaxed by a learned potential and then loosely by DFT, which in a few left the potential's cell as it was.", "In our tests the cohesive energies of 22 transition metals missed by 0.4 eV per atom on average, and a compound carries its elements' errors in proportion.", "The states at the Fermi level are averaged over about 0.1 eV.", "A label such as Y1 counts that element's sites, in the structure's order.", "The formation energy is relative to hcp Y (ferromagnetic in r²SCAN, unlike the real metal; the moments lower that metal by about 40 meV per Y atom), fcc Al and orthorhombic S₈.", "Our list of phases has no other structure of this formula, so none was compared."], "caution": "Some of these results are doubtful; see the notes after them.", "values": {"formation_energy_eV_per_atom": -1.944, "energy_above_hull_meV_per_atom": 46, "cohesive_energy_eV_per_atom": 5.29, "band_gap_eV": 0.0, "states_at_fermi_level_per_eV_per_atom": 0.29, "unenhanced_sommerfeld_coefficient_mJ_per_K2_per_mol_of_atoms": 0.68, "density_g_per_cm3": 3.62, "volume_Å3_per_atom": 21.19, "magnetic_order": "ferromagnetic", "kind_of_order_is_decided_in_this_method": false, "net_moment_μB_per_formula_unit": 0.97, "dimensions_of_bonding": 3, "is_polar": true, "nearest_neighbours_Å": {"Al–S": 2.22, "Y–S": 2.72}, "neighbours": {"Y1": "7 S at 2.74 to 2.98 Å [1 more S at 3.71 Å]", "Y2": "7 S at 2.72 to 3.01 Å", "Al1 and Al2": "4 S at 2.22 to 2.24 Å [AlS₄ tetrahedron, angles 103 to 115°]", "Al3": "6 S (3 at 2.37 and 3 at 2.51 Å) [AlS₆ octahedron, angles 85 to 93°]", "S1, S2, S3, S4 and S5": "1 Al at 2.22 to 2.37 Å and 3 Y at 2.72 to 3.01 Å", "S6": "1 Al at 2.51 Å and 3 Y (1 at 2.75, 1 at 2.83 and 1 at 2.85 Å)"}, "shortest_distances_of_other_pairs_Å": {"Y–Al": 3.36}, "lowest_mixture_of_other_formulas": [{"formula": "Y3AlS6", "space_group": "Cmc2_1", "share_of_atoms": 0.761, "formation_energy_eV_per_atom": -2.131, "structure_is_by_analogy": true}, {"formula": "Y3Al5S12", "space_group": "Ia-3d", "share_of_atoms": 0.217, "formation_energy_eV_per_atom": -1.693, "structure_is_from": "Alexandria"}, {"formula": "S", "share_of_atoms": 0.022}], "energy_above_that_mixture_meV_per_atom": 46}, "structure": {"cell": {"a": 9.564, "c": 6.154}, "sites": [["Y", "3d", 0.0374, 0.4864, 0], ["Y", "3d", 0.2877, 0.1796, 0.493], ["Al", "1a", 0, 0, 0.0656], ["Al", "1b", "1/3", "2/3", 0.5714], ["Al", "1c", "2/3", "1/3", 0.6791], ["S", "1a", 0, 0, 0.7044], ["S", "1b", "1/3", "2/3", 0.209], ["S", "3d", 0.0962, 0.2432, 0.2205], ["S", "3d", 0.1909, 0.7665, 0.727], ["S", "3d", 0.4289, 0.2301, 0.8913], ["S", "3d", 0.5306, 0.0972, 0.4255]], "relaxed_in": "r²SCAN", "before_relaxation": {"source": "a calculated one from the Alexandria database", "space_group": "P3", "cell": {"a": 9.588, "c": 6.172}, "sites": [["Y", "3d", 0.0368, 0.4866, 0], ["Y", "3d", 0.2888, 0.1797, 0.4925], ["Al", "1a", 0, 0, 0.0659], ["Al", "1b", "1/3", "2/3", 0.572], ["Al", "1c", "2/3", "1/3", 0.6719], ["S", "1a", 0, 0, 0.7038], ["S", "1b", "1/3", "2/3", 0.2085], ["S", "3d", 0.0964, 0.2439, 0.2215], ["S", "3d", 0.1905, 0.7668, 0.7292], ["S", "3d", 0.4293, 0.2306, 0.891], ["S", "3d", 0.529, 0.0944, 0.4265]]}}, "notes_on_the_results": {"notes": ["Through its 7 S, Y1 shares edges with 4 Y and 2 Al, and corners with 6 Y and 3 Al. Through its 7 S, Y2 shares a face with 1 Al, edges with 4 Y and 1 Al, and corners with 6 Y and 2 Al. Through their 4 S, Al1 and Al2 each share edges with 3 Y, and corners with 6 Y. Through its 6 S, Al3 shares faces with 3 Y, edges with 3 Y, and corners with 3 Y.", "The magnetic order is undecided, since the lowest states are too close to rank with confidence. DFT often gives a metal weak moments that the real one lacks, so this one's may not be real.", "Its Fermi level lies about 0.2 eV below a gap of about 2.7 eV, with 1 hole between them for every 23 atoms. A functional without exact exchange, or a high symmetry, can spread out a carrier that the real crystal traps."]}, "run_times": {"relaxation_and_ground_state": ["The learned potential PET-MAD, first guess at the structure, which DFT may not use (23 atoms): 10 s on 4 vCPUs (Intel Xeon).", "r²SCAN single point (23 atoms, 24 k-points, spin-polarised): 36 s on 4 vCPUs (Intel Xeon).", "r²SCAN single point, 10 runs: from 6 s (23 atoms, 72 k-points, light settings) to 60 s (46 atoms, 36 k-points, spin-polarised, light settings) on 16 vCPUs, summing to 5.7 min.", "r²SCAN relaxation (23 atoms, 96 k-points, spin-polarised, 7 steps): 43 s on 16 vCPUs (AMD EPYC).", "r²SCAN single point with band energies, 3 runs (23 atoms, 216 k-points, spin-polarised): from 41 s (bands at 21 k-points) to 1.9 min (bands at 121 k-points) on 16 vCPUs (AMD EPYC), summing to 3.4 min.", "Together these used 2.6 vCPU-hours."]}}